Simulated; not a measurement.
{"formula": "Sr2CuIO6", "space_group": "I4/m", "property": "band gap", "method": {"name": "HSE06, without phonons or spin–orbit coupling", "program": "dft", "known_error": "In our tests HSE06 closed several narrow gaps, of up to 0.3 eV, and an optical one of 0.75 eV. A zero can also be false where the real crystal has a lower symmetry."}, "notes": ["The calculation keeps the crystal's symmetry, so it could miss a gap that needs orbitals or charges to order, or atoms to pair.", "The remaining notes are on the crystal's structure and ground state.", "Without a U, r²SCAN can turn an insulating oxide or halide with moments into a metal.", "r²SCAN can give a metal moments that are too large, or that the real one lacks, and can choose the wrong order."], "caution": "Some of these results are doubtful; see the notes after them.", "values": {"band_gap_eV": 0.0}, "structure": {"cell": {"a": 5.593, "c": 8.221}, "sites": [["Sr", "4d", 0, 0.5, 0.25], ["Cu", "2a", 0, 0, 0], ["I", "2b", 0, 0, 0.5], ["O", "4e", 0, 0, 0.2648], ["O", "8h", 0.2172, 0.3019, 0]], "relaxed_in": "r²SCAN", "starting_structure": "a calculated one from the Open Quantum Materials Database"}, "ground_state": {"method": "r²SCAN", "program": "dft", "energy_above_hull_meV_per_atom": 73, "band_gap_eV": 0.0, "band_gap_with_spin_orbit_eV": 0.0, "magnetic_order": "ferromagnetic", "kind_of_order_is_decided_in_this_method": false}, "notes_on_the_results": {"notes": ["HSE06 loses the moments that r²SCAN has, so its result is for a state without any.", "The valence and conduction bands overlap, by at least 0.06 eV.", "It isn't counted as a half-metal in HSE06: the majority spin has a gap of 0.09 eV, but the Fermi level lies at or beyond its upper edge.", "The remaining notes are on the crystal's structure and ground state.", "The magnetic order is undecided, since no order with opposed spins was tried."]}, "run_times": {"this_property": ["HSE06 single point with band energies (10 atoms, 5×5×5 k-mesh, bands at 7 k-points, spin-polarised): 33 s on 16 vCPUs (AMD EPYC).", "PBEsol+U single point (10 atoms, 3×3×3 k-mesh, spin-polarised): 7 s on 4 vCPUs (Intel Xeon).", "HSE06 single point (10 atoms, 5×5×5 k-mesh, spin-polarised): 15 s on 16 vCPUs (AMD EPYC).", "Together these used 13 vCPU-minutes."]}}